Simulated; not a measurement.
{"formula": "Na2CaNpCl8", "space_group": "P2/m", "property": "magnetic ordering temperature, exchange couplings and magnons", "method": {"name": "r²SCAN+U (U = 1 eV on Np) fit to collinear orders' energies, with a classical Monte Carlo", "program": "The DFT code and UppASD 6.0.2", "known_error": "Our tests had too few crystals with such spins to give its error."}, "notes": ["These values belong to the calculated collinear order, which may well not be the real one, and another order would have others.", "The couplings are from the energies of collinear orders, with the relaxed crystal held. 14 runs were made, in cells of up to 24 atoms. The k-meshes have 16 to 27 points.", "The Curie–Weiss temperature is much rougher than an ordering temperature, and can have the wrong sign where couplings compete.", "With the same couplings, quantum spins S would have mean-field and Curie–Weiss temperatures (S + 1)/S times as large as these classical ones.", "With a U the couplings and magnons may still be too strong. Classical spins order too low, which can hide that in the temperature.", "The remaining notes are on the crystal's structure and ground state.", "The ground state's moments on neptunium are the spins alone, without the orbital moments that spin–orbit coupling brings. The real moments on neptunium, and their order, may be quite different, or they may vanish.", "r²SCAN+U can choose the wrong magnetic order, or give one to a crystal that really has none."], "caution": "Some of these results are doubtful; see the notes after them.", "structure": {"cell": {"a": 6.288, "b": 8.315, "c": 6.538, "beta": 92.76}, "sites": [["Na", "2i", 0, 0.2358, 0], ["Ca", "1g", 0.5, 0, 0.5], ["Np", "1h", 0.5, 0.5, 0.5], ["Cl", "2m", 0.2294, 0, 0.1823], ["Cl", "2n", 0.2355, 0.5, 0.1812], ["Cl", "4o", 0.2812, 0.2664, 0.6622]], "relaxed_in": "r²SCAN+U (U = 1 eV on Np)", "starting_structure": "a calculated one from the Alexandria database"}, "values": {"curie_temperature_K": null}, "ground_state": {"method": "r²SCAN+U", "program": "dft", "energy_above_hull_meV_per_atom": 36, "magnetic_order": "ferromagnetic", "kind_of_order_is_decided_in_this_method": false}, "notes_on_the_results": {"notes": ["Because of the f moments of Np, none of the figures below is given as a value.", "They are fitted to E = −Σ J e·e over pairs of unit vectors, so a positive J favours parallel spins. There are 4 couplings, out to 8.9 Å, which take in those of longer bonds. The fit misses the energies by 0.00 meV per spin, where those energies span 0.19 meV per spin. The spins are Np 3.0 μB, by the orders' net moments. Spin–orbit coupling is left out, and the functional describes the f moments of Np badly, so what follows may be far from the truth. One of the orders lies 0.19 meV per spin below the calculated order.", "The chief couplings in meV, each with the first atom's number of such neighbours: Np–Np −0.01 (2 at 6.29 Å), −0.01 (2 at 6.54 Å), 0.00 (2 at 8.32 Å), −0.08 (2 at 8.85 Å).", "All of one atom's couplings add up to: Np −0.20 meV.", "Cooled in UppASD, the model ends in another collinear order, 0.19 meV per spin below this order. In that state the Np–Np pairs at 6.29 Å that are parallel in this order have a mean cosine of −1.00, and the Np–Np pairs at 8.85 Å that are parallel in this order have a mean cosine of −1.00.", "In a classical Monte Carlo (UppASD) the cooled state orders at 0.22 K, against 0.65 K in mean field. That state isn't the collinear order that was calculated. In one direction the order has next to no stiffness, so the Monte Carlo's figure depends much on the shape of the sample that was simulated, and isn't given as a value. The Curie–Weiss temperature is −0.79 K for these classical spins.", "The remaining notes are on the crystal's structure and ground state.", "The magnetic order is undecided, since the lowest states are too close to rank with confidence."]}, "run_times": {"this_property": ["r²SCAN+U single point, 14 runs (24 atoms, spin-polarised): from 17 s (18 k-points) to 74 s (16 k-points) on 16 vCPUs, summing to 9.6 min.", "UppASD, classical Heisenberg Monte Carlo temperature scan with the model's ground state (1 spin and 4 couplings per cell, supercells of some thousands of spins): 32 s on 16 vCPUs (AMD EPYC).", "Together these used 2.7 vCPU-hours."]}}